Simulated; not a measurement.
{"formula": "Ag6InAl2", "space_group": "C2/c", "property": "electric field gradients and quadrupole couplings", "method": {"name": "r²SCAN", "program": "dft", "known_error": "In our tests on 74 crystals, 83 quadrupole couplings of various elements lay typically 10% from the measured ones, and within 25% four times in five, though small ones can be far off."}, "notes": ["The gradients are for atoms at rest. Vzz is the tensor's principal value of largest size. A coupling is the size of eQVzz/h, for the isotope's tabulated quadrupole moment Q (Stone, IAEA, INDC(NDS)-0833, 2021). A site's number counts its element's sites in the structure's order.", "Spin–orbit coupling is left out, which can move the gradients at and beside In. In our tests it moved some heavy elements' by next to nothing, and Bi's in Bi₂Se₃ by over half."], "caution": "Some of these results are doubtful; see the notes after them.", "values": {"sites": {"Ag1": {"Vzz_1e21_V_per_m2": -4.28, "asymmetry": 0.21}, "Ag2": {"Vzz_1e21_V_per_m2": -3.01, "asymmetry": 0.17}, "Ag3": {"Vzz_1e21_V_per_m2": -3.43, "asymmetry": 0.21}, "In": {"Vzz_1e21_V_per_m2": 3.07, "asymmetry": 0.46, "isotope": "115In", "quadrupole_coupling_size_MHz": 57.4, "highest_NQR_line_MHz": 9.39}, "Al": {"Vzz_1e21_V_per_m2": 0.48, "asymmetry": 0.64, "Vzz_axis": "at 68° to its shortest bond (to Ag)", "isotope": "27Al", "quadrupole_coupling_size_MHz": 1.69, "highest_NQR_line_MHz": 0.476}}}, "structure": {"cell": {"a": 13.251, "b": 9.757, "c": 4.901, "beta": 97.7}, "sites": [["Ag", "8f", 0.0561, 0.1199, 0.0249], ["Ag", "8f", 0.1204, 0.3633, 0.309], ["Ag", "8f", 0.2295, 0.3769, 0.8516], ["In", "4e", 0, 0.6205, 0.25], ["Al", "8f", 0.165, 0.1227, 0.5907]], "relaxed_in": "r²SCAN", "starting_structure": "a calculated one from the Alexandria database"}, "ground_state": {"method": "r²SCAN", "program": "dft", "energy_above_hull_meV_per_atom": 73, "magnetic_order": "none"}, "notes_on_the_results": {"notes": ["At Al, a coarser mesh of k-points changes the gradient by 8%.", "By Löwdin's projections, Al's p orbital along the axis of Vzz holds 0.83 electrons, and the two across it 0.89 each on average. These counts move charge from anions to cations, so they compare only between sites with like neighbours, and to about 0.03 electron. In our tests an imbalance of under 0.2 electron followed the gradient poorly.", "At Ag1, Ag2, Ag3 and In, a coarser mesh of k-points may change the gradient by up to a quarter, or by 0.04 × 10²¹ V/m² where it is small."]}, "run_times": {"this_property": ["r²SCAN single point with electric field gradients, 2 runs (18 atoms): 19 s (288 k-points) and 64 s (640 k-points) on 16 vCPUs.", "r²SCAN single point (18 atoms, 288 k-points): 53 s on 16 vCPUs (Intel Xeon).", "Together these used 36 vCPU-minutes."]}}